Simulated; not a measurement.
{"formula": "PdBi4", "space_group": "P4/nbm", "property": "Bader charges", "method": {"name": "r²SCAN+rVV10, with Bader's analysis of the density", "program": "our DFT code", "known_error": "In our tests on over 100 crystals, our DFT code's and VASP's mean charges of an element differed by 0.01 e in the median, and by about 0.3 e at most, in perchlorates, where our DFT code's match a calculation with all the electrons."}, "notes": ["A Bader charge is not an oxidation state: in a salt it's usually smaller, and in an alloy it also counts how the atoms share the space.", "Our own script averages the atoms' charges, and gives any maximum of the density on a bond between two like atoms of a non-metal or metalloid to those atoms.", "Electrons between the atoms, as in an electride, count as an atom's unless the density has a maximum there.", "The values leave out spin–orbit coupling."], "values": {"mean_charges_e": {"Pd": -0.55, "Bi": 0.14}, "mean_basin_volumes_Å3": {"Pd": 20.4, "Bi": 29.6}}, "structure": {"origin_choice": 2, "cell": {"a": 6.685, "c": 6.215}, "sites": [["Pd", "2a", 0.25, 0.25, 0], ["Bi", "8m", 0.0714, 0.9286, 0.2561]], "relaxed_in": "r²SCAN+rVV10", "starting_structure": "a calculated one, made by putting other elements into a structure from the Materials Project or the Crystallography Open Database and relaxing it with the learned potential PET-OMat"}, "ground_state": {"method": "r²SCAN+rVV10", "program": "our DFT code", "energy_above_hull_meV_per_atom": 56, "magnetic_order": "none"}, "run_times": {"this_property": ["Our DFT code, r²SCAN+rVV10 single point with Bader charges (10 atoms, 320 k-points): 39 s on 4 vCPUs (AMD EPYC)."]}}